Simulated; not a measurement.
{"formula": "NaAlSi", "space_group": "P4/nmm", "property": "optical response and colour of a metal", "method": {"name": "r²SCAN", "program": "dft", "known_error": "In our tests on 21 metals, its reflectance near 633 nm missed the measured one by 4 percentage points in the median, but by 19 to 28 in copper, TiN and AuAl₂, and in an earlier test by 38 in VN."}, "notes": ["The spectrum is that of independent particles, without local fields or spin–orbit coupling. The free electrons' damping isn't calculated, but taken as 0.1 eV. The transitions between bands are smeared by 0.1 eV, and their lifetimes, which would smooth peaks and dips, are left out.", "A reflectance is a flat surface's at normal incidence, and the colour is that of its mirror reflection in daylight. They and ε are means over polarisations. The film is free-standing and has that mean ε, and the sunlight is AM1.5G. The sphere is far smaller than the wavelength, and a value for a range is a mean over photon energy.", "The lowest plasmon is taken as the first energy at which ε₁ rises through zero with an ε₂ under 2, or under 5 if that zero is sharp. The strongest peak of energy loss can lie far higher. Over 8 eV ε₁ often grazes zero, so the plasmon can be many eV wide, and another zero could have counted. Its energy hasn't been tested against measurement."], "caution": "The crystal's structure or ground state is in some doubt; see the notes after the results.", "values": {"unscreened_plasma_energy_of_free_electrons_eV": 1.65, "least_unscreened_plasma_energy_over_polarisations_eV": 0.26, "polarisation_of_plasmon_and_onset": "across c", "lowest_plasmon_eV": 13.72, "interband_onset_eV": null, "reflectance_percent": {"450 nm": 51, "550 nm": 42, "633 nm": 38, "650 nm": 37}, "permittivity_at_633_nm": {"ε1": 17, "ε2": 3.0}, "interband_ε2": {"0.5 eV": 0.97, "0.75 eV": 3.0, "1 eV": 1.8, "1.25 eV": 2.0, "1.5 eV": 2.2, "2 eV": 3.1, "3 eV": 40, "5 eV": 8.9}, "colour_CIELAB": {"L*": 71, "a*": 1, "b*": -11, "C*": 11}, "sunlight_absorbed_by_an_opaque_piece_percent": 61, "daylight_through_a_10_nm_film_percent": 37, "width_of_hyperbolic_range_eV": 0.13, "absorption_of_a_small_sphere_in_water_um2_per_um3": {"400 to 700 nm": 2.7, "700 to 1350 nm": 1.1}, "mean_interband_ε2_from_800_to_2500_nm": 2.1}, "structure": {"origin_choice": 2, "cell": {"a": 4.107, "c": 7.325}, "sites": [["Na", "2c", 0.25, 0.25, 0.3628], ["Al", "2a", 0.75, 0.25, 0], ["Si", "2c", 0.25, 0.25, 0.7918]], "relaxed_in": "r²SCAN", "starting_structure": "a measured one from the Crystallography Open Database"}, "ground_state": {"method": "r²SCAN", "program": "dft", "energy_above_hull_meV_per_atom": 0, "magnetic_order": "none"}, "notes_on_the_results": {"notes": ["The free electrons' plasma energy is 1.65 eV (2.0 across c and 0.3 along c). The plasmon is given for light polarised across c, where the crystal conducts best. That polarisation's ε₁ first rises through zero at 0.49 eV, but with an ε₂ of 4.5 that is too damped to count as a plasmon. With such a loss a zero counts only if its width is under a fifth of its energy, and this one's width is 0.11 eV, which depends on the assumed damping. The lowest zero that is sharp, or has little loss, is the plasmon at 13.72 eV.", "Up to 8 eV, the mean ε₂ of the transitions between bands has local peaks of 3.2 at 0.7 eV and 41 at 3.1 eV. For light polarised across c, the ε₂ of the transitions between bands is already over 1 at 0.3 eV, the lowest energy that is looked at, so no onset is given. A clear window, in which it stays under 1 just above the plasmon, is looked for only where the plasmon lies under 5 eV.", "At 633 nm, depending on the polarisation, it reflects 39% across c and 35% along c, a contrast of 5 points by the unrounded values.", "The absorption of a small sphere of it in water has no strong, clear peak between 0.5 and 5 eV, but rises to 43 μm² per μm³ by 5 eV. The sphere's plasmon needs ε₁ near −3.5 and a small ε₂.", "From 0.3 eV, the lowest energy that is looked at, to 0.43 eV the crystal is hyperbolic: ε₁ is negative for one polarisation and positive for another, and in both larger in size than ε₂. The loss matters least at 0.30 eV, where ε is −29 + 15i across c and 11 + 0.42i along c. Its upper end is set by the negative ε₁, and just beyond it ε is −5.0 + 5.5i across c.", "The remaining notes are on the crystal's structure and ground state.", "The ground state's bands, in r²SCAN, touch or overlap only slightly, and that functional can close a real gap."]}, "run_times": {"this_property": ["r²SCAN single point with independent-particle optics (6 atoms, 486 k-points, 36 empty bands): 2.1 min on 4 vCPUs (AMD EPYC)."]}}